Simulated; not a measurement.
{"formula": "MgBeSe2", "space_group": "I-42d", "property": "point defect", "of": {"defect": "Mg vacancy"}, "method": {"name": "HSE06 supercell at one k-point, with the atoms held where r²SCAN left them after a search in PBEsol, and corrected for its size", "program": "VASP 6.6.1, with our DFT code for the band gap and the permittivities, and pydefect 0.10.1 for the correction", "known_error": "This sort of defect wasn't checked systematically, but donors' levels deeper than 0.1 eV were 0.3 eV from measured ones on average, and anion vacancies' 0.5 eV; it binds localised holes less deeply than our study in r²SCAN, by up to 2 eV in the widest gaps."}, "notes": ["Charges from +4 to −2 were calculated, in a supercell of 48 atoms whose images lie 10.4 Å apart. There, at one mean-value k-point, away from Γ, VASP relaxed 42 defect structures with PBEsol, and then, with r²SCAN, the best at each charge that the defect held. A relaxation stops, often at its first step in the second functional, once it is predicted to gain under 4 meV more in the first or 8 meV in the second, and that gain is counted. One that runs out of steps may have up to 50 meV left. The size correction (after Kumagai and Oba) uses a static permittivity of 7.5 to 7.7 by axis.", "The remaining notes are on the crystal's structure and ground state.", "The gap in r²SCAN is typically 20 to 30% too narrow, by our tests."], "caution": "Some of these results are doubtful; see the notes after them.", "values": {"host_band_gap_eV": 3.65, "stable_charges": null, "transition_levels": [{"charges": "+2/0", "above_valence_band_eV": null, "below_conduction_band_eV": null}, {"charges": "0/-1", "above_valence_band_eV": 1.3, "below_conduction_band_eV": 2.35}, {"charges": "-1/-2", "above_valence_band_eV": 1.33, "below_conduction_band_eV": 2.31}]}, "structure": {"cell": {"a": 5.644, "c": 10.715}, "sites": [["Mg", "4a", 0, 0, 0], ["Be", "4b", 0, 0, 0.5], ["Se", "8d", 0.2962, 0.25, 0.125]], "relaxed_in": "r²SCAN", "starting_structure": "a calculated one from the Alexandria database"}, "ground_state": {"method": "r²SCAN", "program": "our DFT code", "energy_above_hull_meV_per_atom": 44, "magnetic_order": "none"}, "notes_on_the_results": {"notes": ["VASP then ran HSE06 on five of the defect's structures and on the perfect cell, with the atoms held. Those are the states that were stable in r²SCAN or might become so, and the hybrid hasn't tested any other charge. The valence-band top is the perfect cell's highest level, moved by r²SCAN's step from its k-point to the true top, and the gap of 3.6 eV is HSE06's by our DFT code.", "As the Fermi level rises through the gap, the defect's charge seems to go from +2 to 0, then −1, then −2. (+2/0) isn't settled: at a charge of +1, no state was found that holds its electron, but with a calculated band mass of 0.39 free-electron masses that would be bound too tightly for a hydrogen-like model. Whatever that state's energy, the charges +2 and 0 cross 0.73 eV above the valence-band top and 2.92 eV below the conduction-band bottom. The charge of 0 may not be stable at all, since the state at a charge of +1 may lie lower. (0/−1) lies 1.30 eV above the valence-band top and 2.35 eV below the conduction-band bottom. (−1/−2) lies 1.33 eV above the valence-band top and 2.31 eV below the conduction-band bottom.", "Counting from the valence-band top, the study from r²SCAN's energies, in the same gap, has (+2/0) unsettled at 0.71 eV; (0/−1) unsettled at 0.72 eV; (−1/−2) at 1.79 eV. That study's energy at a charge of −1 isn't plain r²SCAN's, whose self-interaction tends to spread a carrier. The trapped hole's energy is taken from its orbital, as calculated in the same structure without that carrier.", "At a charge of −2, its 4 nearest Se (at first 2.57 Å away) move about 0.05 Å inwards. At a charge of −1, with one unpaired electron and 67% of the atoms' spin on three Se, its 4 nearest Se (at first 2.57 Å away) move about 0.1 Å inwards. At a charge of 0, one Se atom nearby moves 1.2 Å, and then has 1 Be at 2.34 Å, 1 Se at 2.45 Å and 1 Mg at 2.64 Å. At a charge of +2, one Se atom nearby moves 3.1 Å, into the empty site, and then has 3 Se at 2.49 to 2.67 Å.", "With self-interaction taken out, the study in r²SCAN traps a hole 1.79 eV from the valence-band top, at a charge of −1. Methods can differ by half an eV or more on such a carrier, even on one structure.", "At a charge of +4 and +2 at least one starting structure didn't settle, or rearranged the whole cell, and is left out. At a charge of 0 or above, the vacancy's holes can bond the anions around it in many ways. So further starting structures brought those anions together, or moved one towards the empty site. The most promising new structures, if any, were also relaxed in r²SCAN, and count where it finds them clearly lower. A still lower one isn't ruled out.", "At a charge of +2 it has in effect become Se on Mg's site beside a vacancy of Se. No barrier to that change was calculated, so a plain vacancy may persist, with other levels. Only the nearest neighbours are listed, so longer bonds may be left out.", "The charge −1 is stable by only 0.02 eV, which is within this method's error, so it may not be stable at all. HSE06 often makes so wide a gap too narrow, by a few tenths of an eV or, in the widest, by over 2 eV, so levels may lie further from one edge or both than is given, and one just inside the true gap may be missed."]}, "run_times": {"this_property": ["Our DFT code, r²SCAN single point (8 atoms, 75 k-points): 3 s on 4 vCPUs (Intel Xeon 6975P-C).", "Our DFT code, HSE06 single point with band energies (8 atoms, 32 k-points, bands at 1 k-point): 23 s on 16 vCPUs (AMD EPYC).", "Our DFT code, r²SCAN single point with band energies (8 atoms, 5×5×5 k-mesh, bands at 4 k-points): 10 s on 4 vCPUs (AMD EPYC).", "Our DFT code, r²SCAN DFPT Γ-point phonons, permittivity and Born charges with their ground state (8 atoms, 75 k-points, further k-points of its own for the field's response): 20 s on 16 vCPUs (AMD EPYC).", "pydefect, finite-size charge corrections, 52 runs: 2 to 5 s each on 4 vCPUs, summing to 2.4 min.", "Its runs, timed or not, include those on the perfect crystal, and the semilocal search for the defect's structures."]}}